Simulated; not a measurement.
{"formula": "LiInS2", "space_group": "Pna2_1", "property": "an insulator's quasiparticle gap, with spin–orbit coupling", "method": {"name": "G₀W₀ with spin–orbit coupling, starting from the crystal as relaxed in r²SCAN", "program": "dft", "run_in": "G₀W₀ with spin–orbit coupling", "as_run": ["G₀W₀ from r²SCAN, by the DFT code, on the structure that r²SCAN relaxed in the DFT code, with the screening's full dependence on frequency and without phonons. Each band edge is then moved as spin–orbit coupling moves it in r²SCAN."], "by_quantity": ["band gap, least direct gap: G₀W₀ from r²SCAN, plus r²SCAN's shift by spin–orbit coupling"], "in_general": "One step of many-body perturbation theory corrects the band edges, usually r²SCAN's. With elements beyond Ni, each then moves as spin–orbit coupling moves it in r²SCAN. Excitons and phonons are left out. On 23 heavy-atom crystals it missed measured gaps by 0.2 eV on average and 0.9 at worst, mostly too wide. Beyond those, CsF's was 0.8 too narrow. Copper's filled d levels make gaps about 1 eV too narrow, probably partly because our basis is incomplete. The DFT code calculates the quasiparticle levels, and r²SCAN's with and without the coupling. Our own scripts extrapolate the first in plane waves and k-points, interpolate them onto the crystal's denser bands, and add the coupling's effect.", "caveats": ["No parameter was fitted to measurement, but r²SCAN is G₀W₀'s usual start here because it came nearest to measured gaps in tests, which may have included this crystal."]}, "notes": ["G₀W₀ from r²SCAN, by the DFT code, on the structure that r²SCAN relaxed in the DFT code, with the screening's full dependence on frequency and without phonons. Each band edge is then moved as spin–orbit coupling moves it in r²SCAN."], "values": {"band_gap_by_G₀W₀_plus_r²SCAN's_shift_by_spin–orbit_coupling_in_eV": 3.88, "least_direct_gap_by_G₀W₀_plus_r²SCAN's_shift_by_spin–orbit_coupling_in_eV": 3.88, "excess_of_the_least_direct_gap_over_the_band_gap_by_G₀W₀_plus_r²SCAN's_shift_by_spin–orbit_coupling_in_eV": 0}, "structure": {"cell": {"a": 6.934, "b": 8.095, "c": 6.527}, "sites": [["Li", "4a", 0.0852, 0.1242, 0], ["In", "4a", 0.0812, 0.6256, 0.0019], ["S", "4a", 0.081, 0.6279, 0.3818], ["S", "4a", 0.083, 0.1231, 0.3751]], "relaxed_in": "r²SCAN", "starting_structure": "a measured one from the Crystallography Open Database"}, "notes_on_the_results": {"notes": ["Band gap in G₀W₀, with spin–orbit coupling: 3.88 eV, direct, at Γ. Without the coupling the band gap is 3.90 eV. The steps and the error that follow are of that gap.", "In r²SCAN, G₀W₀'s two edge states lie 2.76 eV apart. With bare exact exchange in place of r²SCAN's exchange and correlation they would lie 9.3 eV apart, so screening takes back 5.4 eV. The quasiparticles' weights Z are 0.77 at the top and 0.81 at the bottom.", "Convergence: 16 k-points, with the screening and the empty bands cut off at 100 eV, give an unconverged 3.80 eV. Extrapolating the mesh, from 8 and 16 points, changes that by +0.01 eV. Extrapolating the basis, by runs with harder PAW files and cutoffs of up to 260 eV on a coarser mesh, and by a remainder that is fitted to higher cutoffs in small cells, changes it by +0.09 eV. The numerical error is about ±0.06 eV, mostly from the basis."], "on_the_method": {"caveats": ["The numerical error is about ±0.06 eV, mostly from the basis."], "uncertainty_of_the_calculation": {"band gap": "0.06 eV"}}}, "run_times": {"this_calculation": ["G₀W₀@r²SCAN quasiparticle energies with their ground state, 4 runs (16 atoms): from 15 s (2 k-points, 888 bands, 100 eV screening cutoff) to 2.1 min (8 k-points, 888 bands, 100 eV screening cutoff) on 4 vCPUs, summing to 4.5 min.", "G₀W₀@r²SCAN quasiparticle energies with their ground state, 2 runs (16 atoms): 38 s (16 k-points, 888 bands, 100 eV screening cutoff) and 78 s (2 k-points, 3,560 bands, 260 eV screening cutoff) on 16 vCPUs (AMD EPYC).", "r²SCAN single point with band energies (16 atoms, 36 k-points, bands at 2 k-points): 7 s on 4 vCPUs (AMD EPYC).", "r²SCAN+SOC single point with band energies (16 atoms, 36 k-points, with a search for the band edges over many further k-points): 11 s on 16 vCPUs (AMD EPYC).", "Together these used 52 vCPU-minutes."]}}